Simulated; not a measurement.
{"formula": "Tl2HgNpBr6", "space_group": "R3", "property": "Mössbauer parameters", "of": {"nucleus": "237Np"}, "method": {"name": "r²SCAN", "program": "dft", "known_error": "In our tests its isomer shifts missed 6 measured ones by 6 mm/s on average, of a range of 92."}, "notes": ["The parameters are for atoms at rest. They are calculated with harder PAW data than usual. Velocities are for the γ ray of 59.54 keV. They are calculated without the U, on the structure and in the magnetic order that r²SCAN+U gave. The coupling is eQVzz, for the ground level's tabulated quadrupole moment Q of +3886 mb (Stone, IAEA, INDC(NDS)-0833, 2021).", "The isomer shift is against NpAl₂, from the density at the nucleus by a straight line that is fitted to the measured shifts of 6 sites. So few sites, of which only one is in a metal, make the known error itself unsure. The one of Np(VI) was missed by 16 mm/s when it was left out of the fit. We haven't compared this nucleus's calculated couplings with measured ones.", "Spin–orbit coupling is left out, which can move the gradients at and beside Tl, Hg and Np. In our tests it moved some heavy elements' by next to nothing, and Bi's in Bi₂Se₃ by over half.", "The gradients are those of the magnetic state, whose order, uneven filling of the orbitals or slight distortion can give a site a gradient or an asymmetry that the structure's symmetry forbids.", "The remaining notes are on the crystal's structure and ground state.", "The ground state's moments on neptunium are the spins alone, without the orbital moments that spin–orbit coupling brings. The real moments on neptunium, and their order, may be quite different, or they may vanish.", "r²SCAN+U can choose the wrong magnetic order, or give one to a crystal that really has none."], "caution": "The crystal's structure or ground state is in some doubt; see the notes after the results.", "structure": {"cell": {"a": 7.972, "c": 23.246}, "sites": [["Tl", "3a", 0, 0, 0], ["Tl", "3a", 0, 0, 0.4694], ["Hg", "3a", 0, 0, 0.1515], ["Np", "3a", 0, 0, 0.6482], ["Br", "9b", 0.0542, 0.7498, 0.5775], ["Br", "9b", 0.0738, 0.3606, 0.3829]], "relaxed_in": "r²SCAN+U (U = 1 eV on Np)", "starting_structure": "a calculated one from the Alexandria database"}, "values": {"sites": {"Np": {"isomer_shift_mm_per_s": -2, "quadrupole_coupling_mm_per_s": null}}}, "ground_state": {"method": "r²SCAN+U", "program": "dft", "energy_above_hull_meV_per_atom": 125, "magnetic_order": "ferromagnetic", "kind_of_order_is_decided_in_this_method": false}, "notes_on_the_results": {"notes": ["At Np the calculation gives a quadrupole coupling eQVzz of −0.30 mm/s, from Vzz = −0.153 along c and η = 0, with Vzz in 10²¹ V/m².", "No quadrupole coupling is given as a value, since the f shell may be partly filled, and this calculation can't be relied on for which of its orbitals are filled.", "No hyperfine field is given, since at Np it usually comes mostly from the 5f electrons' orbital moment, which needs spin–orbit coupling.", "The remaining notes are on the crystal's structure and ground state.", "The crystal's relaxation moved far from the starting structure.", "The magnetic order is undecided, since the lowest states are too close to rank with confidence. The spins lie 8.0 Å or more apart and hardly couple, so they would be paramagnetic at all but the lowest temperatures.", "The gap depends on the order: in r²SCAN+U and on the same k-points, another state, with opposed spins and no net moment, has a gap that is 0.05 eV wider.", "The electrons with a U may settle in several states, and this is the lowest that a search found in this cell."]}, "run_times": {"this_property": ["r²SCAN single point (10 atoms, 25 k-points, spin-polarised): 50 s on 4 vCPUs (Intel Xeon).", "r²SCAN single point (10 atoms, 100 k-points, spin-polarised): 38 s on 16 vCPUs (Intel Xeon).", "r²SCAN single point with electric field gradients (10 atoms, 100 k-points, spin-polarised, 800 eV cutoff): 74 s on 16 vCPUs (Intel Xeon).", "Together these used 33 vCPU-minutes."]}}